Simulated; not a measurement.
{"formula": "C9H11MnN9O2", "space_group": "C2/c", "property": "orbital make-up of the electronic states", "method": {"name": "r²SCAN+rVV10, with Löwdin's projections of the states", "program": "our DFT code", "known_error": "In our tests on 61 crystals, our DFT code and VASP agreed within 0.05 eV on a centre and 1 point on a share nine times in ten, but another choice of orbitals often changes a share by 10 to 60% of itself, and typically moves a centre by 0.1 eV, or by 0.3 for an early metal's d and 0.7 for a metal's p."}, "notes": ["Our DFT code projects the states on free atoms' orbitals, made orthogonal by Löwdin's method, and our own script averages over energy, so counts and shares are approximate.", "A shell's centre is the mean energy of the middle 80% of its filled states, over all its element's atoms, and its marks are the means around their 10% and 90% points. Its count includes its share of the bonds, so a formally empty shell has one too.", "What a shell has below the lowest energy that is counted, as in the 2s bands of N, O and F, is left out, so its count can be short.", "Energies are from the valence-band top, and states are counted down to −12 eV. A shell may have gaps between its marks, so its centre is a mean and needn't be a level. Weight in a distant band can pull a mark far out, and the centre too.", "The shares of the highest filled and the lowest empty state are means over any states that are degenerate with them. Those within 0.3 eV can differ, since a flatter band nearby can outweigh that state.", "The rest of the states lies in shells that aren't named, such as most elements' outer s, or in no orbital, as between the atoms. Most metals' empty p shells aren't projected on, so their neighbours' counts and shares take in part of that weight.", "The remaining notes are on the crystal's structure and ground state.", "r²SCAN makes azides too stable beside N₂. So an azide can seem stable though the real one would release energy by giving off N₂.", "Without a U, the gap in r²SCAN+rVV10 of a compound with moments on an open d shell can be several times too narrow.", "r²SCAN+rVV10 can choose the wrong magnetic order, or give one to a crystal that really has none."], "caution": "The crystal's structure or ground state is in some doubt; see the notes after the results.", "values": {"filled_shells": {"Mn 3d": {"electrons_per_atom": 5.2, "centre_eV": -1.91, "lower_mark_eV": -4.3, "upper_mark_eV": -0.4}, "C 2p": {"electrons_per_atom": 2.6, "centre_eV": -5.9, "lower_mark_eV": -9.0, "upper_mark_eV": -2.7}, "O 2p": {"electrons_per_atom": 4.4, "centre_eV": -5.9, "lower_mark_eV": -9.7, "upper_mark_eV": -1.9}, "N 2p": {"electrons_per_atom": 3.3, "centre_eV": -5.47, "lower_mark_eV": -8.8, "upper_mark_eV": -1.5}, "H 1s": {"electrons_per_atom": 0.6, "centre_eV": -6.44, "lower_mark_eV": -9.4, "upper_mark_eV": -4.4}}, "shares_within_0.3_eV_of_the_valence_band_top_percent": {"N 2p": 49, "Mn 3d": 44, "C 2p": 2, "O 2p": 1, "the rest": 4}, "shares_within_0.3_eV_of_the_conduction_band_bottom_percent": {"C 2p": 50, "N 2p": 37, "O 2p": 5, "Mn 3d": 3, "H 1s": 2, "the rest": 4}, "shares_of_the_highest_filled_state_percent": {"N 2p": 52, "Mn 3d": 42, "C 2p": 2, "O 2p": 1, "the rest": 3}, "shares_of_the_lowest_empty_state_percent": {"C 2p": 47, "N 2p": 38, "Mn 3d": 5, "O 2p": 5, "H 1s": 2, "the rest": 4}, "other_spins_edge_below_the_valence_band_top_eV": 1.24, "other_spins_edge_above_the_conduction_band_bottom_eV": 0.09, "top_and_bottom_have_opposite_spins": true}, "structure": {"cell": {"a": 17.115, "b": 11.692, "c": 6.374, "beta": 106.22}, "sites": [["Mn", "4e", 0, 0.0697, 0.25], ["C", "4e", 0, 0.5015, 0.25], ["C", "8f", 0.0679, 0.323, 0.2527], ["C", "8f", 0.0706, 0.442, 0.2567], ["C", "8f", 0.1386, 0.2533, 0.2446], ["C", "8f", 0.2174, 0.3079, 0.2494], ["O", "8f", 0.1855, 0.0766, 0.2037], ["N", "4e", 0, 0.2654, 0.25], ["N", "8f", 0.0619, 0.0783, 0.6154], ["N", "8f", 0.0796, 0.1725, 0.6913], ["N", "8f", 0.0968, 0.2628, 0.7592], ["N", "8f", 0.123, 0.1457, 0.2235], ["H", "4e", 0, 0.5939, 0.25], ["H", "8f", 0.126, 0.4877, 0.2604], ["H", "8f", 0.1557, 0.0031, 0.1712], ["H", "8f", 0.21, 0.3607, 0.1034], ["H", "8f", 0.2375, 0.3637, 0.3922], ["H", "8f", 0.2363, 0.2559, 0.7475]], "relaxed_in": "r²SCAN+rVV10", "starting_structure": "a measured one from the Crystallography Open Database"}, "ground_state": {"method": "r²SCAN+rVV10", "program": "our DFT code", "energy_above_hull_meV_per_atom": 364, "magnetic_order": "ferromagnetic", "kind_of_order_is_decided_in_this_method": false}, "notes_on_the_results": {"notes": ["The remaining notes are on the crystal's structure and ground state.", "The magnetic order is undecided, since the lowest states are too close to rank with confidence."]}, "run_times": {"this_property": ["Our DFT code, r²SCAN+rVV10 single point with density of states (64 atoms, 36 k-points, 324-point k-mesh for the density of states, spin-polarised): 3.7 min on 16 vCPUs (AMD EPYC)."]}}